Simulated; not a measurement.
{"material": "amorphous Hf₆₁Al₂₆Zr₁₃ oxynitride with 42% N", "family": "amorphous high-κ oxides", "design": {"base": "Hf", "second": "Zr", "second_percent": 13, "third": "Al", "third_percent": 26, "fourth": null, "fourth_percent": 0, "nitrogen": 42}, "nominal_atomic_percent": {"Al": 10.21, "Hf": 23.96, "N": 25.5, "O": 35.21, "Zr": 5.11}, "method": "The learned potential PET-MAD-S 1.6 cooled 6 melts of about 102 atoms (starting temperature 3800 to 4400 K) at 84 to 96 K/ps, with its pressure corrected to DFT's, to 45% of their starting temperature, and then to 300 K in a few ps. r²SCAN+rVV10 then relaxed each glass's atoms and volume at 0 K. Springs kept the hot anions from pairing. So fast a quench leaves more disorder than a real glass has, and the composition may really crystallise or unmix. VASP then calculated the cells in r²SCAN+rVV10 at one k-point, without spin. A cell counts as relaxed if no force is over 0.15 eV/Å. A learned potential proposes how the ions follow a strain or a field, and directions in which it slides are pinned. That can leave one cell's modulus a fifth too high. The moduli are Voigt's averages, an upper bound. Neighbours are counted within 1.32 times the cation's usual distance to its three nearest anions, and their means are over the cations. The mean bond length averages each kind of bond's median. The formation energy is from the elements' crystals and molecules, whose runs had their own cutoff and k-meshes, with no correction. The electrons' responses are plain r²SCAN's. The spectrum is of independent electrons on a finer mesh, with the empty bands raised by HSE06's shift. Tauc's line is fitted where α is 30,000 to 200,000 per cm, and no gap is given where it ends well below the cells' lowest transitions. The index is at 633 nm, from ε∞ in a finite field, with that spectrum's dispersion.", "check_against_measurements": {"summary": "Against measurements on dense films and bulk glasses of oxides and oxynitrides, this method's mean error, and its root-mean-square error in a change, were: density 1% low and 5% (45 cases); Young's modulus 18% low and 21% (29 cases); index 1% high and 3% (34 cases); dielectric constant κ 3% low and 37% (76 cases); Tauc gap 13% low and 23% (31 cases, and 1 with no value). Over amorphous materials of all sorts, they were 1% high and 2% for 50 bond lengths, and 1% high and 13% for 53 coordination numbers. No formation energy or thermal conductivity was compared.", "properties": {"density": {"bar": "met", "least_change_taken_as_resolved": "12%"}, "Young's modulus": {"bar": "missed, with an error in a change of 21% (23% among films), against a bar of 11% and 64% for predicting no change", "least_change_taken_as_resolved": "26%"}, "refractive index": {"bar": "missed, with an error in a change of 4.1% among films, against a bar of 3.5% and 19% for predicting no change", "least_change_taken_as_resolved": "7%"}, "dielectric constant κ": {"bar": "missed, with an error in a change of 37% (45% among films), against a bar of 15% and 90% for predicting no change", "least_change_taken_as_resolved": "57%"}, "Tauc gap": {"bar": "missed, with an error in a change of 23%, against a bar of 9% and 39% for predicting no change", "least_change_taken_as_resolved": "26%"}, "mean bond length": {"bar": "missed, with an error in a change of 2.7% among films, against a bar of 2% and 22% for predicting no change", "least_change_taken_as_resolved": "4%"}, "mean coordination number": {"bar": "missed, with an error in a change of 13% (15% among films), against a bar of 10% and 69% for predicting no change", "least_change_taken_as_resolved": "17%"}}}, "density_g_per_cm3": {"mean": 8.024, "standard_error": 0.064, "cells": 6}, "youngs_modulus_gpa": {"mean": 166.685, "standard_error": 3.472, "cells": 6}, "refractive_index": {"mean": 2.325, "standard_error": 0.012, "cells": 4}, "static_dielectric_constant": {"mean": 21.549, "standard_error": 1.856, "cells": 4}, "tauc_gap_ev": {"mean": 3.496, "standard_error": 0.05, "cells": 4}, "mean_coordination": {"mean": 5.512, "standard_error": 0.035, "cells": 6}, "mean_bond_length_angstrom": {"mean": 2.077, "standard_error": 0.003, "cells": 6}, "formation_energy_ev_per_atom": {"mean": -2.717, "standard_error": 0.006, "cells": 6}, "reuss_lower_bound_on_youngs_modulus_gpa": 153.275, "neighbours": {"Al": {"N": {"number": 1.774, "median_distance_angstrom": 1.877}, "O": {"number": 2.629, "median_distance_angstrom": 1.819}}, "Hf": {"N": {"number": 2.85, "median_distance_angstrom": 2.132}, "O": {"number": 3.014, "median_distance_angstrom": 2.142}}, "N": {"Al": {"number": 0.705, "median_distance_angstrom": 1.877}, "Hf": {"number": 2.686, "median_distance_angstrom": 2.132}, "Zr": {"number": 0.474, "median_distance_angstrom": 2.168}}, "O": {"Al": {"number": 0.758, "median_distance_angstrom": 1.819}, "Hf": {"number": 2.06, "median_distance_angstrom": 2.142}, "Zr": {"number": 0.53, "median_distance_angstrom": 2.13}}, "Zr": {"N": {"number": 2.387, "median_distance_angstrom": 2.168}, "O": {"number": 3.677, "median_distance_angstrom": 2.13}}}, "spectrum": {"note": "Near and below the gap it includes the defect states that so fast a quench leaves.", "photon_energy_ev": [2.5, 3.0, 3.5, 4.0, 4.5, 5.0, 5.5, 6.0, 6.5], "epsilon_2": [0.0, 0.0, 0.004, 0.437, 1.537, 2.788, 3.874, 4.802, 5.23]}, "notes_on_the_results": {"remarks": ["HSE06's highest filled and lowest empty levels at Γ, which may be a defect's, lie 3.67, 3.67, 3.64, 3.75 eV apart in the cells. It puts the six levels on each side of the gap 0.84 eV further apart, on average, than r²SCAN does.", "Tauc's line is fitted to the cells' mean r²SCAN spectrum of independent electrons, raised by that much, where α is 30,000 to 200,000 cm⁻¹. α first reaches 10,000 cm⁻¹ at 3.80 eV and 100,000 cm⁻¹ at 4.40 eV.", "The cells' own indices are 2.355, 2.318, 2.299, 2.327, and those cells' mean density is 7.962 g/cm³."]}, "run_times": ["melt and quench on the learned potential PET-MAD-S 1.6 (with VASP's single points, to correct its pressure), 6 runs (99 to 104 atoms): 2,869 to 5,168 s each on 4 vCPUs (Intel Xeon).", "r²SCAN+rVV10 relaxation in VASP, 6 runs (99 to 104 atoms): 240 to 1,035 s each on 16 vCPUs (AMD EPYC, Intel Xeon).", "r²SCAN response to a field in VASP, 4 runs (99 to 102 atoms): 1,074 to 2,047 s each on 16 vCPUs (AMD EPYC, Intel Xeon).", "r²SCAN+rVV10 force constants in VASP, 4 runs (99 to 102 atoms): 577 to 758 s each on 16 vCPUs (AMD EPYC, Intel Xeon).", "r²SCAN+rVV10 elastic constants in VASP, 6 runs (99 to 104 atoms): 926 to 1,585 s each on 16 vCPUs (AMD EPYC, Intel Xeon).", "HSE06 levels in VASP, 4 runs (99 to 102 atoms): 125 to 273 s each on 16 vCPUs (AMD EPYC, Intel Xeon).", "r²SCAN optical spectrum in VASP, 4 runs (99 to 102 atoms): 616 to 811 s each on 16 vCPUs (AMD EPYC, Intel Xeon)."]}